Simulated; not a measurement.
{"formula": "C8H18Cu2I2N2", "space_group": "P2_1/c", "property": "relaxed structure and formation energy", "method": {"name": "r²SCAN+rVV10", "program": "dft", "known_error": "On molecular and organic crystals with hydrogen in our tests, none with a Hubbard U, it put 14 formation energies 0.1 eV per atom below their measured enthalpies, and made volumes 5% too small, on average. Its competing phases and elements may have used any of our builds. Put on one zero, their energies agreed within 0.13 meV per atom in nine of ten, but about one magnetic run in fifty ended in another state."}, "notes": ["The values with spin–orbit coupling rest on a further run, with no atom moved. All the others leave it out.", "The hull is built from a list of measured and predicted phases of these elements, in the same method. Most of those were relaxed by a learned potential and then loosely by DFT, which in a few left the potential's cell as it was.", "In our tests the cohesive energies of 22 transition metals missed by 0.4 eV per atom on average, and a compound carries its elements' errors in proportion.", "The formation energy leaves out zero-point energy, which matters with so much hydrogen.", "An organic compound can lie far above the hull and still keep, since its bonds change only over high barriers.", "The groups are judged by their atoms' distances, and leave out bonds to metals.", "A label such as H1 counts that element's sites, in the structure's order.", "The formation energy is relative to N₂ molecules, H₂ molecules, fcc Cu, graphite and solid I₂.", "Our list of phases has no other structure of this formula, so none was compared.", "r²SCAN binds monovalent Cu in halides too weakly against divalent Cu and the metal, by 0.3 to 0.5 eV for each Cu atom in our tests against measurement. So it makes the real CuCl, CuBr and CuI unstable, and halides with less Cu too stable.", "r²SCAN+rVV10 puts Cu's and Ag's filled d levels too high, so such a compound's gap is typically 0.6 to 1.1 eV too narrow, and can close."], "values": {"formation_energy_eV_per_atom": -0.154, "energy_above_hull_meV_per_atom": 133, "cohesive_energy_eV_per_atom": 4.04, "band_gap_eV": 2.91, "gap_is_direct": false, "least_direct_gap_eV": 2.95, "density_g_per_cm3": 2.57, "volume_Å3_per_atom": 10.57, "magnetic_order": "none", "formation_energy_with_spin_orbit_eV_per_atom": -0.153, "band_gap_with_spin_orbit_eV": 2.89, "least_direct_gap_with_spin_orbit_eV": 2.93, "covalent_groups_of_non_metals_per_formula_unit": {"C8H18N2": 1}, "dimensions_of_bonding": 1, "is_polar": false, "nearest_neighbours_Å": {"H–C": 1.09, "N–C": 1.48, "N–Cu": 2.03, "Cu–I": 2.54}, "neighbours": {"N": "3 C at 1.48 Å and 1 Cu at 2.03 Å", "H1, H2, H3, H4, H5, H6, H7, H8 and H9": "1 C at 1.09 to 1.10 Å", "Cu": "1 N at 2.03 Å, 1 Cu at 2.38 Å and 2 I at 2.54 and 2.57 Å [CuNI₂, flat, with angles of 111 and 125°]", "C1, C2 and C4": "2 H at 1.09 to 1.10 Å (108 to 109° apart), 1 N at 1.48 Å and 1 C at 1.51 Å (N–C–C 111 to 113°)", "C3": "3 H at 1.09 Å and 1 C at 1.51 Å", "I": "2 Cu at 2.54 and 2.57 Å (55° apart)"}, "shortest_distances_of_other_pairs_Å": {"Cu–C": 2.86}, "lowest_mixture_of_other_formulas": [{"formula": "CH4", "space_group": "I-43m", "share_of_atoms": 0.391, "formation_energy_eV_per_atom": -0.258, "structure_is_from": "the Materials Project"}, {"formula": "NH4I", "space_group": "P4/nmm", "share_of_atoms": 0.375, "formation_energy_eV_per_atom": -0.499, "structure_is_from": "the Materials Project"}, {"formula": "C", "share_of_atoms": 0.172}, {"formula": "Cu", "share_of_atoms": 0.062}], "energy_above_that_mixture_meV_per_atom": 133}, "measured": ["Measured at 100 K: a = 7.153 Å, b = 12.600 Å, c = 7.848 Å and β = 90.71° (Safko et al., Dalton Transactions, 2012; COD 7020329). The relaxed volume is 4.3% smaller. In the measured cell, the relaxed fractional coordinates put every atom but H within 0.06 Å of its measured place, and every H within 0.17 Å. A measured place of H is often rough, above all where it was found with X-rays, which hardly see H and put it too near the atom that it is bonded to.", "Measured: volume 11.05 Å³/atom (100 K, diffraction)."], "structure": {"cell": {"a": 7.095, "b": 12.359, "c": 7.721, "beta": 92.04}, "sites": [["N", "4e", 0.1424, 0.0486, 0.3915], ["H", "4e", 0.017, 0.6903, 0.0725], ["H", "4e", 0.0793, 0.1321, 0.6215], ["H", "4e", 0.2423, 0.5413, 0.1089], ["H", "4e", 0.2358, 0.2294, 0.8449], ["H", "4e", 0.2631, 0.6065, 0.9046], ["H", "4e", 0.2576, 0.195, 0.1509], ["H", "4e", 0.3848, 0.117, 0.5142], ["H", "4e", 0.4212, 0.047, 0.3176], ["H", "4e", 0.461, 0.2403, 0.2688], ["Cu", "4e", 0.0411, 0.0228, 0.1461], ["C", "4e", 0.0121, 0.1141, 0.4939], ["C", "4e", 0.1719, 0.5559, 0.982], ["C", "4e", 0.3185, 0.2087, 0.2813], ["C", "4e", 0.3278, 0.1035, 0.3816], ["I", "4e", 0.2516, 0.6119, 0.488]], "relaxed_in": "r²SCAN+rVV10", "before_relaxation": {"source": "a measured one from the Crystallography Open Database", "space_group": "P2_1/c", "cell": {"a": 7.153, "b": 12.6, "c": 7.848, "beta": 90.71}, "sites": [["N", "4e", 0.1421, 0.0489, 0.3905], ["H", "4e", 0.0122, 0.6816, 0.0594], ["H", "4e", 0.0709, 0.1264, 0.6092], ["H", "4e", 0.2319, 0.5424, 0.0911], ["H", "4e", 0.2365, 0.2424, 0.8431], ["H", "4e", 0.256, 0.5996, 0.9105], ["H", "4e", 0.2682, 0.1953, 0.1681], ["H", "4e", 0.3751, 0.1173, 0.4969], ["H", "4e", 0.4172, 0.0558, 0.3233], ["H", "4e", 0.444, 0.2383, 0.2756], ["Cu", "4e", 0.0421, 0.0243, 0.149], ["C", "4e", 0.0119, 0.1124, 0.4966], ["C", "4e", 0.1714, 0.5548, 0.9787], ["C", "4e", 0.3182, 0.208, 0.2831], ["C", "4e", 0.3274, 0.1036, 0.3801], ["I", "4e", 0.2445, 0.6111, 0.4859]]}}, "notes_on_the_results": {"notes": ["DFT reaches this structure both by itself and after a learned potential has taken the relaxation's first steps. No distortion of lower symmetry was looked for, except any that an order of spins or orbitals brings, so the crystal may be unstable against one.", "Through its 1 N and 2 I, Cu shares an edge with 1 Cu. That count leaves out C.", "The strongest bonds, judged by their lengths, form chains, and the shortest contact between those is H–H at 2.35 Å. Between atoms other than H it is C–C at 3.71 Å.", "The relaxed crystal is itself among the listed phases, and the Materials Project or the COD lists a sample in its space group.", "No moments survive from a start with parallel spins.", "The band gap is indirect, from a point near k = (0.33, 0, 0.33) to Γ. The least direct gap lies at a point near k = (0.02, 0, 0.19). Here k is in the reciprocal axes of the conventional cell."]}, "run_times": {"relaxation_and_ground_state": ["The learned potential PET-MAD, first guess at the structure, which DFT may not use (64 atoms): 34 s on 4 vCPUs (AMD EPYC).", "r²SCAN+rVV10 single point, 3 runs (64 atoms): from 8 s (12 k-points) to 19 s (18 k-points, spin-polarised) on 16 vCPUs (AMD EPYC), summing to 45 s.", "r²SCAN+rVV10 relaxation, 3 runs (64 atoms): from 15 s (8 k-points, 8 steps) to 37 s (18 k-points, 10 steps) on 16 vCPUs (AMD EPYC), summing to 76 s.", "r²SCAN+rVV10 single point with band energies, 2 runs (64 atoms, 18 k-points): 23 s (bands at 35 k-points) and 33 s (bands at 69 k-points) on 16 vCPUs (AMD EPYC).", "r²SCAN+rVV10+SOC single point with band energies (64 atoms, 12 k-points, bands at 16 k-points): 38 s on 16 vCPUs (AMD EPYC).", "Together these used 60 vCPU-minutes."]}}